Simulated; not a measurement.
{"formula": "Na2SrPaS4", "space_group": "I-4m2", "property": "electric field gradients and quadrupole couplings", "method": {"name": "r²SCAN+rVV10", "program": "dft", "known_error": "In our tests on 74 crystals, none a known magnet or with a U, 83 quadrupole couplings lay typically 10% from the measured ones, but small ones can be far off, and in four salts with nearly degenerate d orbitals Fe's Mössbauer splittings were mostly 1.6 to 3 times too large."}, "notes": ["The gradients are for atoms at rest. Vzz is the tensor's principal value of largest size. A coupling is the size of eQVzz/h, for the isotope's tabulated quadrupole moment Q (Stone, IAEA, INDC(NDS)-0833, 2021). A site's number counts its element's sites in the structure's order.", "Spin–orbit coupling is left out, which can move the gradients at and beside Pa. In our tests it moved some heavy elements' by next to nothing, and Bi's in Bi₂Se₃ by over half.", "The gradients are those of the magnetic state, whose order, uneven filling of the orbitals or slight distortion can give a site a gradient or an asymmetry that the structure's symmetry forbids. Where it makes a site's atoms differ, the largest is given. An NQR line leaves out the hyperfine field of that order, which would split it.", "The remaining notes are on the crystal's structure and ground state.", "Few compounds of Pa have been made, so a missing competing phase is likelier than usual.", "A partly filled 5f shell has several states in r²SCAN, and a calculation can end in one that is up to 0.1 eV per atom above the lowest, with another gap and another ranking of the magnetic orders.", "r²SCAN puts the filled 5f levels of protactinium too high and the empty ones too low, so the real gap may be much wider than r²SCAN's.", "The ground state's two gaps alone don't show whether spin–orbit coupling has inverted the bands.", "With spin–orbit coupling a gap in r²SCAN+rVV10 is usually too narrow, unless the bands are inverted, so it needn't be nearer the real one than the gap without.", "r²SCAN+rVV10 can choose the wrong magnetic order, or give one to a crystal that really has none."], "caution": "The crystal's structure or ground state is in some doubt; see the notes after the results.", "structure": {"cell": {"a": 5.694, "c": 11.998}, "sites": [["Na", "2a", 0, 0, 0], ["Na", "2c", 0, 0.5, 0.25], ["Sr", "2b", 0, 0, 0.5], ["Pa", "2d", 0, 0.5, 0.75], ["S", "4e", 0, 0, 0.2507], ["S", "4f", 0, 0.5, 0.5279]], "relaxed_in": "r²SCAN+rVV10", "starting_structure": "a calculated one from the Alexandria database"}, "values": {"sites": {"Na1": {"Vzz_1e21_V_per_m2": 0.46, "asymmetry": 0.0, "Vzz_axis": "along c (towards a neighbouring S)", "isotope": "23Na", "quadrupole_coupling_size_MHz": 1.16, "highest_NQR_line_MHz": 0.579}, "Na2": {"Vzz_1e21_V_per_m2": 1.19, "asymmetry": 0.0, "Vzz_axis": "along c", "isotope": "23Na", "quadrupole_coupling_size_MHz": 2.98, "highest_NQR_line_MHz": 1.49}, "Sr": {"Vzz_1e21_V_per_m2": 2.47, "asymmetry": 0.0, "isotope": "87Sr", "quadrupole_coupling_size_MHz": 18.2, "highest_NQR_line_MHz": 3.04}, "Pa": {"Vzz_1e21_V_per_m2": null}, "S1": {"Vzz_1e21_V_per_m2": -1.61, "asymmetry": 0.46, "isotope": "33S", "quadrupole_coupling_size_MHz": 2.7, "highest_NQR_line_MHz": 1.4}, "S2": {"Vzz_1e21_V_per_m2": 0.9, "asymmetry": 0.16, "isotope": "33S", "quadrupole_coupling_size_MHz": 1.51, "highest_NQR_line_MHz": 0.759}}}, "ground_state": {"method": "r²SCAN+rVV10", "program": "dft", "energy_above_hull_meV_per_atom": 43, "magnetic_order": "antiferromagnetic"}, "notes_on_the_results": {"notes": ["In 10²¹ V/m², Vzz comes out as −34.8 (asymmetry 0.00) at Pa. That isn't given as a value, since the f shell may be partly filled, and this calculation can't be relied on for which of its orbitals are filled.", "The remaining notes are on the crystal's structure and ground state.", "The ground state's moments on protactinium are the spins alone, without the orbital moments that spin–orbit coupling brings. The real moments on protactinium, and their order, may be quite different, or they may vanish."]}, "run_times": {"this_property": ["r²SCAN+rVV10 single point with electric field gradients (16 atoms, 5×5×5 k-mesh, spin-polarised): 41 s on 16 vCPUs (Intel Xeon)."]}}